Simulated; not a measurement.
{"formula": "Cs2CuHgF6", "space_group": "I4/mmm", "property": "refractive index and optical absorption", "method": {"name": "r²SCAN by independent particles, moved to HSE06's gap, without excitons, local fields, phonons or spin–orbit coupling", "program": "dft", "known_error": "We have no test on magnets, and in our tests on 54 other crystals with direct gaps over 1.2 eV, it missed the refractive index measured below the gap by 3% on average."}, "notes": ["The onsets share the error of HSE06's gap. In our tests on 44 magnetic insulators of 3d metals, HSE06 missed the measured gap, mostly an edge of absorption, by 0.7 eV on average, and was usually too wide.", "Coordinates of k are in the reciprocal axes of the conventional cell.", "The remaining notes are on the crystal's structure and ground state.", "r²SCAN can choose the wrong magnetic order, or give one to a crystal that really has none."], "caution": "Some of these results are doubtful; see the notes after them.", "structure": {"cell": {"a": 6.235, "c": 9.099}, "sites": [["Cs", "4d", 0, 0.5, 0.25], ["Cu", "2a", 0, 0, 0], ["Hg", "2b", 0, 0, 0.5], ["F", "4e", 0, 0, 0.2718], ["F", "8h", 0.2162, 0.2162, 0]], "relaxed_in": "r²SCAN", "starting_structure": "a calculated one from the Open Quantum Materials Database"}, "values": {"refractive_index_at_long_wavelengths": 1.62, "electronic_permittivity": 2.61, "refractive_index_at_589_nm": 1.64, "refractive_index_at_589_nm_by_polarisation": {"across c": 1.62, "along c": 1.66}, "birefringence_at_long_wavelengths": 0.033, "birefringence_at_589_nm": 0.039, "abbe_number": 41, "onset_of_direct_absorption_at_1_per_μm_eV": 4.28, "onset_above_band_gap_eV": 0.22, "onset_of_direct_absorption_at_10_per_μm_eV": 4.45, "direct_absorption_at_589_nm_per_μm": 0, "efficiency_of_an_ideal_solar_cell_0.5_μm_thick_by_direct_absorption_percent": 0.0}, "ground_state": {"method": "r²SCAN", "program": "dft", "energy_above_hull_meV_per_atom": 0, "magnetic_order": "ferromagnetic", "kind_of_order_is_decided_in_this_method": false}, "notes_on_the_results": {"notes": ["Every transition is moved up by 2.45 eV, which makes the least direct gap 4.28 eV, as in HSE06. The band gap in HSE06 is 4.06 eV, and without a phonon or the flip of a spin nothing is absorbed between the two.", "The transition across r²SCAN's least direct gap, at the zone-boundary point k = (0.5, 0.5, 0.5), is weak: its Kane energy 2|p|²/m is 0.35 eV, as a mean over polarisations (0.00 across c and 1.0 along c). No transition at that point up to 3.0 eV higher has a mean Kane energy of 1 eV.", "Some polarisation reaches 1 per μm at 4.28 eV, and at 4.41 eV all of them do, a spread of 0.13 eV. By axis, it is first reached at 4.41 eV across c and 4.28 eV along c.", "Up to 11 eV, the mean ε₂, smoothed by 0.1 eV, has 5 peaks, of which the lowest in energy and the most prominent are 0.79 at 4.5 eV, 2.1 at 6.2 eV, 1.2 at 7.5 eV and 1.5 at 10.2 eV.", "The shift exceeds the gap that it corrects, so the strength of the absorption near the edge is uncertain. Where that absorption is strong, the index is uncertain too, even at long wavelengths. In a magnet one shift for all transitions is crude, and those within an ion's own shell, which colour many such crystals, are missing. If p, d or f levels of Hg form a band edge, spin–orbit coupling mixes them, which can brighten a weak or forbidden transition, though not one that parity forbids, and can shrink the spread between polarisations.", "The remaining notes are on the crystal's structure and ground state.", "The crystal's relaxation began in space group Fm-3m with 10 atoms in the primitive cell, and didn't keep that symmetry.", "The magnetic order is undecided, since the lowest states are too close to rank with confidence.", "Without a U, the gap in r²SCAN of a compound with moments on an open d shell can be several times too narrow."]}, "run_times": {"this_property": ["HSE06 single point with band energies (10 atoms, 75 k-points, bands at 5 k-points, spin-polarised): 28 s on 16 vCPUs (Intel Xeon).", "r²SCAN single point with independent-particle optics (10 atoms, 200 k-points, 100-point k-mesh for the optics, 86 bands, k·p interpolation between the k-points, spin-polarised): 64 s on 4 vCPUs (Intel Xeon).", "r²SCAN single point with independent-particle optics (10 atoms, 200 k-points, 1 k-point for the optics, 16 empty bands, spin-polarised): 46 s on 4 vCPUs (Intel Xeon).", "Together these used 15 vCPU-minutes."]}}